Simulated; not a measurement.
{"series": "H as an interstitial at the grain boundaries of NiSi (MnP type)", "what_changes": "the boundary", "about": "These values are gathered from the members' own records, and the series may have further members that aren't given here. A pair of members is compared in the methods that have both. The methods disagree on it if two put it in opposite orders, each by more than any stated margin, and it's otherwise too close to tell if one is within that margin. Signs are counted likewise. A percentage is null where the mean size is within the margin. Agreement between methods doesn't show that they're right.", "quantities": [{"quantity": "segregation energy, in eV: the guest's lowest form at the boundary less its lowest in the bulk, so negative where it's bound", "methods_and_checks": ["r²SCAN relaxations, from a learned potential's search, with the other methods as single points on those structures, scaled to their own lattices. They're at 0 K, with one guest in a small periodic cell. A guest is kept to its named sort of site, in the bulk too, though it may prefer another. In our tests on 6 cases in conducting compounds, twice the area moved the lowest segregation energy by 0.03 eV on average (3% of the mean size, and at most 0.05 eV), and the change in the work of separation by 0.02 eV on average (2% of the mean size, and at most 0.03 eV). Harder searches on other potentials found a form over 0.05 eV lower, in the bulk or at the boundary, in 1 of 20 random cases, and on the faces in 1 of 20. The wider cells were of NiAl, RuAl and TiN, the searches were in those, ZrN and TaN, and neither had a silicide or an antisite. An added guest in a conducting compound has many forms. Too few measurements could be compared to pass or fail our segregation energies in conducting compounds. Against the only one, a loosely measured free energy in NiAl, r²SCAN bound the guest too strongly, by 438% of the measured size."], "members": [{"member": "(011) twin boundary", "r²SCAN": -0.12, "PBEsol": -0.11, "RPBE": -0.11}, {"member": "(101) twin boundary", "r²SCAN": -0.79, "PBEsol": -0.76, "RPBE": -0.68}, {"member": "(110) twin boundary", "r²SCAN": -0.06, "PBEsol": -0.05, "RPBE": -0.06}, {"member": "(111) twin boundary", "r²SCAN": -0.81, "PBEsol": -0.79, "RPBE": -0.71}], "agreement": {"margin": 0.05, "all methods": {"on_each_member's_sign": {"agree": 3, "disagree": 0, "too_close_to_tell": 1}, "on_each_pair's_order": {"agree": 4, "disagree": 0, "too_close_to_tell": 2}}, "PBEsol against r²SCAN": {"on_each_member's_sign": {"agree": 3, "disagree": 0, "too_close_to_tell": 1}, "on_each_pair's_order": {"agree": 5, "disagree": 0, "too_close_to_tell": 1}, "mean_difference": 0.0175, "mean_absolute_difference_as_percent_of_the_mean_size": 3.9, "mean_absolute_difference_in_changes_between_members_as_percent_of_their_mean_size": 2.4}, "RPBE against r²SCAN": {"on_each_member's_sign": {"agree": 4, "disagree": 0}, "on_each_pair's_order": {"agree": 4, "disagree": 0, "too_close_to_tell": 2}, "mean_difference": 0.055, "mean_absolute_difference_as_percent_of_the_mean_size": 12.4, "mean_absolute_difference_in_changes_between_members_as_percent_of_their_mean_size": 14.4}}}, {"quantity": "change in the ideal work of separation, in eV for each guest, when the boundary is parted into two free faces, with the guest in its lowest form on or just under either face", "methods_and_checks": ["r²SCAN relaxations, from a learned potential's search, with the other methods as single points on those structures, scaled to their own lattices. They're at 0 K, with one guest in a small periodic cell. A guest is kept to its named sort of site, in the bulk too, though it may prefer another. In our tests on 6 cases in conducting compounds, twice the area moved the lowest segregation energy by 0.03 eV on average (3% of the mean size, and at most 0.05 eV), and the change in the work of separation by 0.02 eV on average (2% of the mean size, and at most 0.03 eV). Harder searches on other potentials found a form over 0.05 eV lower, in the bulk or at the boundary, in 1 of 20 random cases, and on the faces in 1 of 20. The wider cells were of NiAl, RuAl and TiN, the searches were in those, ZrN and TaN, and neither had a silicide or an antisite. An added guest in a conducting compound has many forms. Too few measurements could be compared to pass or fail our changes to cohesion in conducting compounds. r²SCAN had the right sign for 0 of 2 guests that mechanical tests find to strengthen NiAl's boundaries, or for 2 of 2 with the guest left where the cut finds it. No other compound was checked."], "members": [{"member": "(011) twin boundary", "r²SCAN": -1.7, "PBEsol": -1.42, "RPBE": -1.58}, {"member": "(101) twin boundary", "note": "So its faces are metastable, and the value of a guest that disturbs them is unsure by up to about 1.3 eV.", "r²SCAN": -0.75, "PBEsol": -0.6, "RPBE": -0.7}, {"member": "(110) twin boundary", "note": "So its faces are metastable, and the value of a guest that disturbs them is unsure by up to about 0.3 eV.", "r²SCAN": -1.54, "PBEsol": -1.4, "RPBE": -1.41}, {"member": "(111) twin boundary", "r²SCAN": -0.98, "PBEsol": -0.73, "RPBE": -0.95}], "agreement": {"margin": 0.05, "all methods": {"on_each_member's_sign": {"agree": 4, "disagree": 0}, "on_each_pair's_order": {"agree": 5, "disagree": 0, "too_close_to_tell": 1}}, "PBEsol against r²SCAN": {"on_each_member's_sign": {"agree": 4, "disagree": 0}, "on_each_pair's_order": {"agree": 5, "disagree": 0, "too_close_to_tell": 1}, "mean_difference": 0.205, "mean_absolute_difference_as_percent_of_the_mean_size": 16.5, "mean_absolute_difference_in_changes_between_members_as_percent_of_their_mean_size": 15.2}, "RPBE against r²SCAN": {"on_each_member's_sign": {"agree": 4, "disagree": 0}, "on_each_pair's_order": {"agree": 6, "disagree": 0}, "mean_difference": 0.0825, "mean_absolute_difference_as_percent_of_the_mean_size": 6.6, "mean_absolute_difference_in_changes_between_members_as_percent_of_their_mean_size": 10.9}}}]}